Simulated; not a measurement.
{"formula": "NaClO3", "space_group": "P2_13", "property": "orbital make-up of the electronic states", "method": {"name": "r²SCAN, with Löwdin's projections of the states", "program": "our DFT code", "known_error": "In our tests on 61 crystals, our DFT code and VASP agreed within 0.05 eV on a centre and 1 point on a share nine times in ten, but another choice of orbitals often changes a share by 10 to 60% of itself, and typically moves a centre by 0.1 eV, or by 0.3 for an early metal's d and 0.7 for a metal's p."}, "notes": ["Our DFT code projects the states on free atoms' orbitals, made orthogonal by Löwdin's method, and our own script averages over energy, so counts and shares are approximate.", "A shell's centre is the mean energy of the middle 80% of its filled states, over all its element's atoms, and its marks are the means around their 10% and 90% points. Its count includes its share of the bonds, so a formally empty shell has one too.", "What a shell has below the lowest energy that is counted, as in the 2s bands of N, O and F, is left out, so its count can be short.", "Energies are from the valence-band top, and states are counted down to −12 eV. A shell may have gaps between its marks, so its centre is a mean and needn't be a level. Weight in a distant band can pull a mark far out, and the centre too.", "The shares of the highest filled and the lowest empty state are means over any states that are degenerate with them. Those within 0.3 eV can differ, since a flatter band nearby can outweigh that state.", "The rest of the states lies in shells that aren't named, such as most elements' outer s, or in no orbital, as between the atoms. Most metals' empty p shells aren't projected on, so their neighbours' counts and shares take in part of that weight.", "The remaining notes are on the crystal's structure and ground state.", "The gap in r²SCAN is typically 20 to 30% too narrow, by our tests."], "structure": {"cell": {"a": 6.538}, "sites": [["Na", "4a", 0.0693, 0.0693, 0.0693], ["Cl", "4a", 0.4152, 0.4152, 0.4152], ["O", "12b", 0.0008, 0.1994, 0.4064]], "relaxed_in": "r²SCAN", "starting_structure": "a measured one from the Crystallography Open Database"}, "values": {"filled_shells": {"Cl 3p": {"electrons_per_atom": 2.4, "centre_eV": -6.7, "lower_mark_eV": -8.7, "upper_mark_eV": -2.0}, "O 2p": {"electrons_per_atom": 4.8, "centre_eV": -2.73, "lower_mark_eV": -7.1, "upper_mark_eV": -0.4}}, "shares_within_0.3_eV_of_the_valence_band_top_percent": {"O 2p": 79, "Cl 3p": 10, "the rest": 11}, "shares_within_0.3_eV_of_the_conduction_band_bottom_percent": {"Cl 3p": 43, "O 2p": 33, "the rest": 24}, "shares_of_the_highest_filled_state_percent": {"O 2p": 78, "Cl 3p": 11, "the rest": 11}, "shares_of_the_lowest_empty_state_percent": {"Cl 3p": 43, "O 2p": 32, "the rest": 25}}, "ground_state": {"method": "r²SCAN", "program": "our DFT code", "energy_above_hull_meV_per_atom": 121, "magnetic_order": "none"}, "run_times": {"this_property": ["Our DFT code, r²SCAN single point with density of states (20 atoms, 4×4×4 k-mesh, 9×9×9 k-mesh for the density of states): 17 s on 16 vCPUs (AMD EPYC)."]}}